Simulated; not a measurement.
{"formula": "CoNi3Cu2", "space_group": "P-3m1", "property": "orbital make-up of the electronic states", "method": {"name": "r²SCAN, with Löwdin's projections of the states", "program": "our DFT code", "known_error": "In our tests on 61 crystals, our DFT code and VASP agreed within 0.05 eV on a centre and 1 point on a share nine times in ten, but another choice of orbitals often changes a share by 10 to 60% of itself, and typically moves a centre by 0.1 eV, or by 0.3 for an early metal's d and 0.7 for a metal's p."}, "notes": ["Our DFT code projects the states on free atoms' orbitals, made orthogonal by Löwdin's method, and our own script averages over energy, so counts and shares are approximate.", "A shell's centre is the mean energy of the middle 80% of its filled states, over all its element's atoms, and its marks are the means around their 10% and 90% points. Its count includes its share of the bonds, so a formally empty shell has one too.", "Energies are from the Fermi level, and states are counted down to −12 eV. A shell may have gaps between its marks, so its centre is a mean and needn't be a level. Weight in a distant band can pull a mark far out, and the centre too.", "Densities of states are of both spins, and are converged to about 5%, except beside narrow peaks and in dips. Those at the Fermi level are averaged over about 0.1 eV, so beside a steep edge they take in its tail.", "The rest of the states lies in shells that aren't named, such as most elements' outer s, or in no orbital, as between the atoms. Most metals' empty p shells aren't projected on, so their neighbours' counts and shares take in part of that weight.", "The remaining notes are on the crystal's structure and ground state.", "r²SCAN puts the magnetic metals Cr, Fe and Co too low in energy beside many of their compounds, so one that has been made can seem unstable, most of all where that element is among its competing phases.", "r²SCAN can give a metal moments that are too large, or that the real one lacks, and can choose the wrong order."], "caution": "The crystal's structure or ground state is in some doubt; see the notes after the results.", "values": {"filled_shells": {"Co 3d": {"electrons_per_atom": 7.7, "centre_eV": -3.1, "lower_mark_eV": -5.0, "upper_mark_eV": -0.9}, "Ni 3d": {"electrons_per_atom": 8.8, "centre_eV": -2.19, "lower_mark_eV": -4.2, "upper_mark_eV": -0.7}, "Cu 3d": {"electrons_per_atom": 9.8, "centre_eV": -3.09, "lower_mark_eV": -4.7, "upper_mark_eV": -1.5}}, "states_at_the_fermi_level_per_eV_per_atom": 0.95, "mean_states_per_eV_per_atom_in_ranges_from_the_fermi_level": {"−1.5 to 0 eV": 1.48, "−0.3 to 0 eV": 0.83, "0 to 0.3 eV": 0.93, "0 to 1.5 eV": 0.63}, "shares_at_the_fermi_level_percent": {"Ni 3d": 59, "Co 3d": 24, "Cu 3d": 6, "the rest": 11}, "states_at_the_fermi_level_per_eV_per_atom_of_its_element": {"Co 3d": 1.37, "Ni 3d": 1.12, "Cu 3d": 0.16}}, "structure": {"cell": {"a": 4.957, "c": 6.147}, "sites": [["Co", "2d", "1/3", "2/3", 0.3424], ["Ni", "6i", 0.167, 0.833, 0.6628], ["Cu", "1a", 0, 0, 0], ["Cu", "3e", 0.5, 0, 0]], "relaxed_in": "r²SCAN", "starting_structure": "a calculated one from the Alexandria database"}, "ground_state": {"method": "r²SCAN", "program": "our DFT code", "energy_above_hull_meV_per_atom": 59, "magnetic_order": "ferromagnetic", "kind_of_order_is_decided_in_this_method": false}, "notes_on_the_results": {"notes": ["Within 1.5 eV of the Fermi level the density of states, per eV and atom and averaged over about 0.1 eV, is highest (2.74) at −1.25 eV. Within 1.5 eV of the Fermi level it is lowest (0.27) at the upper end of that range.", "The remaining notes are on the crystal's structure and ground state.", "The magnetic order is undecided, since the lowest states are too close to rank with confidence."]}, "run_times": {"this_property": ["Our DFT code, r²SCAN single point with density of states (12 atoms, 384 k-points, 2,475-point k-mesh for the density of states, spin-polarised): 40 s on 16 vCPUs (AMD EPYC)."]}}